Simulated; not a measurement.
{"formula": "RhAs2", "space_group": "P2_1/c", "property": "Seebeck coefficient against doping and temperature", "of": {"carriers": "electrons"}, "method": {"name": "Boltzmann equation at a constant relaxation time, on HSE06's bands with spin–orbit coupling, as our own script fitted them to its levels and r²SCAN's", "program": "Our DFT code and BoltzTraP2 26.3.1", "known_error": "In our tests on 16 doped crystals with gaps under 1 eV in r²SCAN, it missed 66 measured coefficients by 20 μV/K in the median, and nine in ten by under 70."}, "notes": ["BoltzTraP2 interpolated the bands from 809 k-points that symmetry leaves distinct, and misses further points near the edges by about 3 meV.", "Each mass is that of one parabolic band with as many electrons and the same conductivity or Seebeck coefficient. Those are of the electrons alone, and count the undoped crystal's own among them.", "The values without an axis are for grains of all orientations side by side. In so low a symmetry the axes are the conductivity's principal ones, which are found anew at each doping and temperature.", "While one sign of carrier conducts, the coefficient depends on how the relaxation time changes with energy, and not on its length. The second set of values has scattering in proportion to the density of states, which in doped crystals missed measurements by more, nearly always falling short, and sometimes had the wrong sign.", "Doping only moves the Fermi level in the static crystal's bands, which is crude at 10²¹ per cm³. Phonon drag and polarons are left out, and whether the crystal can be so doped or so heated isn't calculated."], "caution": "Some of these results are doubtful; see the notes after them.", "structure": {"cell": {"a": 6.092, "b": 6.106, "c": 6.178, "beta": 114.17}, "sites": [["Rh", "4e", 0.2278, 0.0009, 0.2114], ["As", "4e", 0.1614, 0.1291, 0.8182], ["As", "4e", 0.3434, 0.6274, 0.1311]], "relaxed_in": "r²SCAN", "starting_structure": "a calculated one from the Materials Project"}, "values": {"net_doping_per_cm3": [1e+18, 1e+19, 1e+20, 1e+21], "seebeck_coefficient_microvolt_per_K": {"300 K": [-590, -396, -224, -104], "600 K": [-648, -528, -336, -159], "900 K": [72, -367, -379, -190]}, "seebeck_coefficient_with_scattering_by_density_of_states_microvolt_per_K": {"300 K": [-415, -227, -96, -60], "600 K": [-454, -398, -220, -115], "900 K": [264, -141, -300, -156]}, "seebeck_coefficient_by_axis_microvolt_per_K": {"best conducting": {"300 K": [-603, -408, -232, -114], "600 K": [-669, -539, -345, -164], "900 K": [87, -410, -384, -191]}, "second": {"300 K": [-586, -392, -222, -99], "600 K": [-628, -524, -332, -156], "900 K": [8, -335, -375, -187]}, "third": {"300 K": [-576, -382, -213, -92], "600 K": [-635, -516, -324, -153], "900 K": [130, -334, -375, -191]}}, "conductivity_over_relaxation_time_1e18_per_ohm_m_s": {"300 K": [0.046, 0.46, 4.3, 38], "600 K": [0.042, 0.39, 3.9, 37], "900 K": [0.36, 0.49, 3.7, 35]}, "conductivity_over_relaxation_time_by_axis_1e18_per_ohm_m_s": {"best conducting": {"300 K": [0.055, 0.55, 5.3, 51], "600 K": [0.055, 0.52, 5.2, 51], "900 K": [0.47, 0.64, 5.0, 49]}, "second": {"300 K": [0.047, 0.47, 4.3, 37], "600 K": [0.042, 0.39, 3.8, 35], "900 K": [0.36, 0.49, 3.5, 33]}, "third": {"300 K": [0.036, 0.36, 3.3, 26], "600 K": [0.03, 0.28, 2.7, 24], "900 K": [0.27, 0.34, 2.5, 23]}}, "undoped_seebeck_coefficient_microvolt_per_K": {"600 K": 194, "900 K": 141}, "undoped_seebeck_coefficient_with_scattering_by_density_of_states_microvolt_per_K": {"600 K": 402, "900 K": 301}, "undoped_seebeck_coefficient_by_axis_microvolt_per_K": {"best conducting": {"600 K": 274, "900 K": 163}, "second": {"600 K": 55, "900 K": 69}, "third": {"600 K": 213, "900 K": 197}}, "undoped_conductivity_over_relaxation_time_1e18_per_ohm_m_s": {"600 K": 0.019, "900 K": 0.38}, "undoped_conductivity_over_relaxation_time_by_axis_1e18_per_ohm_m_s": {"best conducting": {"600 K": 0.026, "900 K": 0.48}, "second": {"600 K": 0.017, "900 K": 0.36}, "third": {"600 K": 0.013, "900 K": 0.28}}, "undoped_carriers_of_each_sign_per_cm3": {"600 K": 1.7e+17, "900 K": 3.6e+18}, "fermi_level_above_the_conduction_band_bottom_eV": {"300 K": [-0.09, -0.03, 0.04, 0.15], "600 K": [-0.27, -0.15, -0.03, 0.12], "900 K": [-0.37, -0.29, -0.12, 0.09]}, "conductivity_mass_in_electron_masses": {"300 K": [0.61, 0.62, 0.66, 0.74], "600 K": [0.71, 0.72, 0.72, 0.77], "900 K": [0.77, 0.77, 0.77, 0.81]}, "seebeck_mass_in_electron_masses": {"300 K": [2.1, 2.2, 2.5, 3.8], "600 K": [3.1, 3.1, 3.1, 3.3], "900 K": [3.0, 3.0, 3.0, 2.9]}, "highest_power_factor_over_relaxation_time_1e10_W_per_m_K2_s": {"300 K": 41, "600 K": 93, "900 K": 130}, "doping_at_that_power_factor_per_cm3": {"300 K": 9e+20, "600 K": 1e+21, "900 K": 1e+21}, "seebeck_coefficient_at_that_power_factor_microvolt_per_K": {"300 K": -108, "600 K": -159, "900 K": -190}, "gap_of_these_bands_eV": 0.68}, "ground_state": {"method": "r²SCAN", "program": "our DFT code", "energy_above_hull_meV_per_atom": 0, "magnetic_order": "none"}, "notes_on_the_results": {"notes": ["The bands are r²SCAN's, corrected by a fit to HSE06's own levels at 52 k-points. Near the edges the fit misses a point that is left out of it by about 9 meV, on average.", "The bands have a gap of 0.68 eV, against a gap of 0.38 eV in r²SCAN with spin–orbit coupling.", "Within 0.3 eV of their bottom, the conduction bands have minima at the zone-boundary point k = (0.5, 0.5, −0.5) (one valley), at a point near k = (0.21, 0.43, 0.24) (2 valleys, 0.02 eV higher), at a point near k = (0.22, 0.5, 0.26) (2 valleys, 0.07 eV higher), at the zone-boundary point k = (0.5, 0, 0) (one valley, 0.08 eV higher) and further off at other points. Here k is in the reciprocal axes of the conventional cell. Valleys with a barrier of under 15 meV between them count as one.", "The undoped crystal's own electrons and holes change the coefficient by 10 μV/K or more up to 10¹⁸ per cm³ at 600 K and up to 10¹⁹ at 900 K, and the second set's often at heavier doping and lower temperature too. Those values, of which some even have their sign reversed, hang on the gap, and on giving electrons and holes the same relaxation time.", "The undoped values hang on the gap, and the coefficient above all on the assumption that electrons and holes have the same relaxation time. At 300 K the gap is too wide for the sums to give them.", "The highest power factor is sought among the dopings of 10¹⁷ to 10²¹ per cm³ that give the coefficient the carriers' own sign, and leave the Fermi level within 0.5 eV of the gap. At 600 and 900 K it is still rising at one of those limits.", "The remaining notes are on the crystal's structure and ground state.", "An estimate puts this formula's other structure higher. It rests on a stored DFT result in ABINIT's r²SCAN, shifted by a fit to the scale of our DFT code's r²SCAN. Only the shift depends on a structure that a learned potential relaxed.", "In r²SCAN, a gap as narrow as this crystal's is often half the real one, or less."]}, "run_times": {"this_property": ["Our DFT code, r²SCAN+SOC single point with band energies, 16 runs (12 atoms, 96 k-points): from 25 s (bands at 10 k-points) to 56 s (bands at 66 k-points) on 16 vCPUs (AMD EPYC), summing to 9.5 min.", "Gaussian-process model of a hybrid's correction to the bands, 4 runs: 1 to 3 s each on 4 vCPUs (AMD EPYC), summing to 8 s.", "Our DFT code, HSE06+SOC single point with band energies, 6 runs (12 atoms, 3×3×3 k-mesh, light settings): from 91 s (bands at 6 k-points) to 1.7 min (bands at 9 k-points) on 32 vCPUs (AMD EPYC), summing to 9.6 min.", "BoltzTraP2, band interpolation and Boltzmann transport (12 atoms, 8 bands, 809 irreducible k-points): 26 s on 4 vCPUs (AMD EPYC).", "BoltzTraP2, band interpolation and search for valleys (12 atoms, 8 bands, 809 irreducible k-points): 22 s on 4 vCPUs (AMD EPYC).", "Together these used 7.7 vCPU-hours."]}}